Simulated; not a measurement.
{"formula": "C15H11IO2S", "space_group": "P-1", "property": "spin–orbit splittings at the band edges", "method": {"name": "r²SCAN with spin–orbit coupling", "program": "dft", "known_error": "In our tests on 11 semiconductors with no atom heavier than tellurium, r²SCAN's split-off energies were typically 5% under the measured ones (in Carrier and Wei, arXiv:cond-mat/0403409), while its gaps are usually too narrow, and its spin splittings have had only one test against measurement (Sakano et al., arXiv:1205.3005)."}, "notes": ["The bands, and so the gap, were made self-consistent with spin–orbit coupling, with no atom moved.", "The crystal has an inversion, which with time reversal keeps every level twofold, so no band's spins are split.", "Coordinates of k are in the reciprocal axes of the conventional cell.", "The remaining notes are on the crystal's structure and ground state.", "In a crystal of molecules, the gap in r²SCAN+rVV10 was typically 35 to 45% narrower than by G₀W₀ in our tests."], "structure": {"cell": {"a": 7.71, "b": 8.233, "c": 11.096, "alpha": 93.54, "beta": 92.92, "gamma": 110.6}, "sites": [["C", "2i", 0.02, 0.2062, 0.376], ["C", "2i", 0.0078, 0.7743, 0.8392], ["C", "2i", 0.0019, 0.6949, 0.1888], ["C", "2i", 0.0808, 0.294, 0.2743], ["C", "2i", 0.1304, 0.9507, 0.6362], ["C", "2i", 0.1604, 0.931, 0.8522], ["C", "2i", 0.2209, 0.0192, 0.7491], ["C", "2i", 0.2527, 0.0038, 0.9702], ["C", "2i", 0.2673, 0.935, 0.0785], ["C", "2i", 0.3726, 0.0783, 0.1646], ["C", "2i", 0.4255, 0.5892, 0.7283], ["C", "2i", 0.4173, 0.226, 0.0994], ["C", "2i", 0.4295, 0.0977, 0.2878], ["C", "2i", 0.471, 0.7349, 0.6613], ["C", "2i", 0.482, 0.6072, 0.8509], ["H", "2i", 0.0457, 0.2922, 0.0818], ["H", "2i", 0.049, 0.4374, 0.7834], ["H", "2i", 0.047, 0.7906, 0.2672], ["H", "2i", 0.0904, 0.2607, 0.4644], ["H", "2i", 0.1046, 0.282, 0.8686], ["H", "2i", 0.1998, 0.4142, 0.282], ["H", "2i", 0.1802, 0.0187, 0.557], ["H", "2i", 0.3417, 0.1385, 0.7585], ["H", "2i", 0.35, 0.4608, 0.6841], ["H", "2i", 0.3977, -0.013, 0.3413], ["H", "2i", 0.4527, 0.4942, 0.9022], ["O", "2i", 0.3424, 0.6935, 0.1927], ["O", "2i", 0.3431, 0.1813, 0.9824], ["S", "2i", 0.1992, 0.7118, 0.1034], ["I", "2i", 0.3927, 0.6989, 0.4746]], "relaxed_in": "r²SCAN+rVV10", "starting_structure": "a measured one from the Crystallography Open Database"}, "values": {"r²SCAN_gap_without_the_coupling_eV": 2.81, "r²SCAN_gap_with_the_coupling_eV": 2.8, "valence_top_at": "near k = (0.38, −0.25, 0.17)", "conduction_bottom_at": "zone-boundary point k = (0.5, 0, 0)", "valence_spin_splitting_meV": 0, "valence_spin_splitting_coefficient_α_eV_Å": 0, "conduction_spin_splitting_meV": 0, "conduction_spin_splitting_coefficient_α_eV_Å": 0}, "ground_state": {"method": "r²SCAN+rVV10", "program": "dft", "energy_above_hull_meV_per_atom": 240, "magnetic_order": "none"}, "notes_on_the_results": {"notes": ["Without the coupling, neither edge is a threefold level that lies clear of the other bands, so no split-off energy is given."]}, "run_times": {"this_property": ["r²SCAN single point, 2 runs (60 atoms): 11 s (18 k-points) and 19 s (60 k-points) on 16 vCPUs (Intel Xeon).", "r²SCAN single point with band energies, 2 runs (60 atoms, 18 k-points): 16 s (bands at 36 k-points) and 21 s (bands at 66 k-points) on 16 vCPUs (Intel Xeon).", "r²SCAN+SOC single point with band energies (60 atoms, 18 k-points, with a search for the band edges over many further k-points): 27 s on 16 vCPUs (Intel Xeon).", "Together these used 25 vCPU-minutes."]}}